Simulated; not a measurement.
{"formula": "NiCr2O4", "space_group": "Ima2", "property": "vacancy", "of": {"defect": "Cr vacancy", "site": ["Cr", "4a", 0, 0, 0.4994], "charge": 0}, "method": {"name": "r²SCAN+U (U = 2.4 eV on Ni and 1 eV on Cr) supercell, relaxed in a fixed cell", "program": "dft", "known_error": ""}, "notes": ["It is in an antiferromagnetic supercell of 112 atoms that repeats every 11.7 Å.", "With a U, the energy of elemental Cr has a shift that is fitted to measured formation enthalpies.", "In the compound the chemical potential of Cr is at most its element's, and wherever it is lower, the vacancy costs less by as much.", "Only the neutral defect was calculated, though in a crystal with a gap a charged one may cost less.", "An element's sites are numbered in the order in which the structure lists them.", "The remaining notes are on the crystal's structure and ground state.", "In our tests on oxides, the gap in r²SCAN with a U missed measured ones by 0.5 eV on average, and was about as often too wide as too narrow.", "r²SCAN+U can choose the wrong magnetic order, or give one to a crystal that really has none.", "With a U, an order of the d orbitals can distort a crystal far more than it really does."], "caution": "The crystal's structure or ground state is in some doubt; see the notes after the results.", "structure": {"cell": {"a": 6.063, "b": 8.172, "c": 5.83}, "sites": [["Ni", "4b", 0.25, 0.1336, 0], ["Cr", "4a", 0, 0, 0.4994], ["Cr", "4b", 0.25, 0.7484, 0.2444], ["O", "4b", 0.25, 0.5045, 0.224], ["O", "4b", 0.25, 0.5085, 0.7734], ["O", "8c", 0.0291, 0.7428, 0.9958]], "relaxed_in": "r²SCAN+U (U = 2.4 eV on Ni and 1 eV on Cr)", "starting_structure": "a measured one from the Crystallography Open Database"}, "values": {"formation_energy_with_its_atom_put_in_its_element_eV": 6.53, "element_as": "Cr's fitted energy", "change_of_net_moment_muB": 2.0}, "ground_state": {"method": "r²SCAN+U", "program": "dft", "energy_above_hull_meV_per_atom": 22, "magnetic_order": "antiferromagnetic", "kind_of_order_is_decided_in_this_method": false}, "notes_on_the_results": {"notes": ["Of the sites that DFT relaxed, the cheapest is Cr1.", "Relaxing moves the nearest atoms: 6 O by 0.25 Å outwards.", "The crystal's gap in r²SCAN+U is 2.33 eV, and the vacancy leaves 1.0 empty states in it, about 0.4 eV above the valence band, and 2.0 empty states in it, about 0.8 eV above the valence band. Its filled levels lie up to about 0.3 eV above the valence band.", "If Cr's charge in the crystal is +3, as was assumed, its vacancy leaves three holes. A U can hold them on single atoms, so relaxations were started with them on chosen atoms, and with none chosen. In the lowest, they go partly to 2 Cr at 2.9 Å from the empty site. The moment within those atoms' spheres is 1.7 μB, against 2.4 in the crystal. Every start ended in that state. No start put a lone hole on a single anion. Other placements may be lower.", "A learned potential (PET-OMat) gave DFT its first guesses, and found no other low minimum by pushing the atoms around this vacancy. Four further starting structures for DFT, on one of the sites, had a new bond between two of the vacancy's anions, or one anion moved into the empty site. Those gave no clearly lower form. Also relaxed: Cr1 from a starting structure with an anion in the empty site, 0.05 eV higher (its largest move is O's 0.33 Å); Cr2, 0.15 eV higher (its largest move is O's 0.27 Å).", "The remaining notes are on the crystal's structure and ground state.", "The crystal's structure is within 0.1 Å of space group Imma.", "The crystal's relaxation began in space group I4_1/amd with 14 atoms in the primitive cell, and didn't keep that symmetry.", "The magnetic order is undecided, since the lowest states are too close to rank with confidence.", "In rougher runs, whose k-points may differ, another magnetic order lies only 0.6 meV per Ni or Cr atom above the one that is given, and has a gap in r²SCAN+U that is about 0.5 eV narrower."]}, "run_times": {"this_property": ["The learned potential PET-OMat, relaxations of a supercell with a vacancy (111 atoms, 2 defect positions): 2.5 min on 16 vCPUs (AMD EPYC).", "r²SCAN+U single point, 11 runs (spin-polarised): from 16 s (28 atoms, 32 k-points) to 5.6 min (111 atoms, 8 k-points) on 16 vCPUs (AMD EPYC), summing to 35 min.", "r²SCAN+U relaxation in a fixed cell, 21 runs (8 k-points, spin-polarised): from 4.7 min (112 atoms, 5 steps) to 30 min (111 atoms, 18 steps) on 16 vCPUs (AMD EPYC), summing to 6.1 h.", "Together these used 108 vCPU-hours.", "Its runs, timed or not, include those on the perfect crystal, but not any shared ones behind its element's energy."]}}